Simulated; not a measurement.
{"film": "amorphous InGaZnO₄", "defect": "one added Cl", "series": "Added Cl atoms in amorphous InGaZnO₄, from site to site", "method": "Plane-wave PAW DFT in our DFT code, at the one k-point (¼, ¼, ¼) and at the film's own fixed lattice. r²SCAN found the structures, with the middle of a smooth cutoff at 330 eV in the searches and then at 540 eV. HSE06, DD-PBE0 and HISS are single points at those structures, at 510 eV. DD-PBE0 has 1/ε∞ = 0.276 of exact exchange, by the film's calculated ε∞, and HISS is a double range-separated hybrid. An even number of electrons was relaxed without spin, and then tested for a lower magnetic state in r²SCAN, but not in the hybrids. \"HSE06, relaxed\" is no single point, but has each structure converged again in HSE06. At each charge DFT relaxed starting structures about the site. Where a first round of those gave a form of the wanted sort, with an even number of electrons, a learned potential proposed more. The lowest form of that sort was taken, which needn't be the lowest in the cell. Where hops were searched, it then settled, step by step, into any lower minimum that it reaches with its charge kept, either over less than 0.2 eV or, if that minimum is no hop away, by a way no higher than its lowest hop. The film wasn't annealed about it. Only the ion Cl⁻ was searched, between the film's atoms or in the place of an O that it pushes out. The first starts lay within about 3.5 Å of the chosen O, and were followed wherever they relaxed to. A formation energy has the Fermi level at the same method's conduction edge, counts Cl from ½Cl₂ at rest, and has Kumagai and Oba's correction for a charge's images. The edges are from a 2×2×2 mesh through Γ. Electrons that spread over more than a quarter of the atoms are the band's, and give no value. Atoms' charges and spins, lengths and harmonic wavenumbers are r²SCAN's, the last with all but the defect's own atoms held. A free energy adds the ideal gases, those atoms' modes and an O₂'s spin states, less the chosen O's three modes for each O of the film that those atoms include or replace, and no other change in the film's vibrations or edges. To see whether the glass itself had relaxed, each of r²SCAN's forms was undone and relaxed, which can miss a gain. A form one hop away wasn't, and may include one. It's the end of a hop that was recorded, and others may end lower. In, Ga and Zn count as bonded to O, F or N within 2.65, 2.35 and 2.5 Å, and to Cl within 0.35 more. Two anions are bonded within 2.1 Å, or 2.3 with Cl. A metal's count of O leaves out an added O₂. Its bond to O is broken or made if it passes that length by 0.15 Å on both sides. Coordinates are in Å from the middle of the defect's anions, or from the O that has most of a lone hole, as are a form's distances to the chosen site and to other forms. The film's change leaves out any atom that is added or taken out, with its bonds.", "film's_making": "The film is modelled by 8 cubic, periodic and stoichiometric cells of 168 atoms, with no surface and no hydrogen of their own. A learned potential cooled each from a melt, at 10 K/ps from 1,900 to 700 K, at no pressure. r²SCAN relaxed the cells to zero pressure, though a cube keeps a shear stress of about 1 GPa, and aged them: it put a vacancy (neutral, and +2) or a proton at each O, or a hydride beside each metal atom, relaxed, undid that and relaxed again, and kept any form that was over 0.04 eV lower with no O–O or metal–metal bond. A wider search can still find lower ones. A sputtered or ALD film isn't made so, and its structure may differ.", "known_errors": "At 30 sites of ten such defects in three compositions, r²SCAN's search was repeated with up to twice the starts and other random shakes. Of their 55 forms, 51 kept their energy within 0.05 eV. The other four differed by 0.3 to 0.5 eV (20 to 35% of r²SCAN's mean gap), two each way, so a search can miss a lower form. In cells four times as large, relaxed again in r²SCAN at the lower cutoff and with no new search, 55 formation energies moved by 0.13 eV, and 39 levels by 0.12 (root mean squares; both about 9% of that gap). Those of charged added O, of two holes and of two trapped electrons moved by up to 0.5. At the same structures, 16 r²SCAN levels differed in VASP by 0.04 eV, and 47 formation energies by 0.08 (root mean squares; 3 and 6% of that gap).", "lab_check": "No energy or level of this defect in an amorphous film was compared with a measurement, so those and their trends with composition are unchecked. In crystals, the enthalpies of making ZnCl₂, GaCl₃ and InCl₃ from their metals' oxides and Cl₂, with O₂ given off, were compared with measured ones, at 298 K and with r²SCAN's harmonic modes. HSE06's were 0.06 eV off for each Cl (a root mean square; 25% of these small enthalpies), within our bar of 0.2 eV, r²SCAN's 28%, DD-PBE0's 24% and HISS's 9%. HSE06's changes between metals were off by 12% of the measured changes, within our bar of 50%. None has dispersion, which would lower these open crystals, so errors may cancel there. HSE06's gap of amorphous InGaZnO₄ is 21% under measured ones, and DD-PBE0's and HISS's are 8 to 9% over.", "cell": {"atoms": "In24 Ga24 Zn24 O96", "side_Å": 12.96, "film's_density_g/cm³": 5.84}, "site": "cell 4, site 130, an O that was chosen at random, apart from its cell's others", "cell's_gap_eV": {"r²SCAN": 1.54, "HSE06": 2.65, "DD-PBE0": 3.6, "HISS": 3.55, "HSE06, relaxed": 2.73}, "calculated_static_permittivity_in_the_correction": 13.1, "charges": [{"charge": "−1", "starting_structures": "45", "it_is": "a chloride ion", "its_anions": [{"atom": "Cl", "its_metals_(and_how_many_O_each_has)": "Zn at 2.42 Å (3 O), Zn at 2.45 Å (4 O)", "Bader_charge_e": -0.69}], "from_the_chosen_site_Å": 4.92, "film's_change": {"furthest_move": "Zn by 1.53 Å", "move_over_0.5_Å": "3 Zn, 7 O and 1 Ga", "bonds_broken": "1 In–O, 1 Ga–O and 3 Zn–O", "bonds_made": "1 In–O and 4 Zn–O"}, "atoms_within_3.5_Å_xyz": "Cl 0.00 0.00 0.00; Zn -2.14 -0.82 0.79; Zn 1.72 -1.33 -1.11; Ga 2.30 0.50 1.56; O 1.70 0.41 -2.26; O -1.88 0.38 2.22; O -2.69 -0.75 -1.07; O 0.15 -2.66 -1.47; O 2.72 -1.15 0.91; O 1.00 0.81 2.85; Ga -0.42 -0.40 3.09; O 2.49 1.89 0.41; Zn -1.73 2.24 1.56; Ga 2.25 1.91 -1.40; Zn -2.47 1.08 -1.91; O -0.10 3.16 1.05; O 0.11 -2.12 2.64", "its_own_atoms'_wavenumbers_cm⁻¹": [261, 182, 130], "formation_energy_eV": {"r²SCAN": -0.92, "HSE06": -0.87, "DD-PBE0": -1.34, "HISS": -1.53, "HSE06, relaxed": -0.89}, "of_which_the_images'_correction_in_r²SCAN_eV": 0.07, "to_add_for_a_free_energy_eV": {"against": "1 bar of Cl₂"}}], "notes": ["At charge −1, this is the form into which it settled while its hops were searched, 0.41 eV under the first search's lowest in r²SCAN.", "At charge −1, the film doesn't go back once the defect is undone, but in r²SCAN stays 0.10 eV over where it began."], "note_on_the_runs": "A run of rough relaxations has up to four, with the time of all and the steps of the longest.", "run_times": ["rough r²SCAN relaxations of a search, in our DFT code, 16 runs (168 to 169 atoms): 55 to 1,006 s each on 4 vCPUs (AMD EPYC, Intel Xeon).", "relaxations with a learned potential, and not DFT (169 atoms): 9 s on one shared H100.", "r²SCAN relaxation and single point, in our DFT code, 3 runs (168 to 169 atoms): 269 to 292 s each on 8 vCPUs (AMD EPYC, Intel Xeon).", "single points in HSE06, DD-PBE0, HISS, with the search for lower states, in our DFT code, 2 runs (169 atoms): 41 to 46 s each on one H100.", "HSE06 relaxation and single point, in our DFT code, 2 runs (169 atoms): 25 s each on one H100.", "r²SCAN force constants by finite differences, in our DFT code, 3 runs (168 to 169 atoms): 215 to 382 s each on 8 vCPUs (AMD EPYC, Intel Xeon).", "the molecule Cl₂ in each method, with its modes, in our DFT code (2 atoms): 143 s on 8 vCPUs (AMD EPYC).", "r²SCAN relaxation and single point, in our DFT code (168 atoms): 13 s on one H200.", "single points in HSE06, DD-PBE0, HISS, with the search for lower states, in our DFT code (168 atoms): 51 s on one H200.", "HSE06 relaxation and single point, in our DFT code (168 atoms): 25 s on one H200.", "single points in r²SCAN, HSE06, DD-PBE0, HISS, with the search for lower states, in our DFT code (168 atoms): 118 s on one H200.", "single points in HSE06, with the search for lower states, in our DFT code (168 atoms): 38 s on one H200."]}